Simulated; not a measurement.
{"formula": "MnNi", "space_group": "P4/mmm", "property": "magnetic order and moments", "units": {"net spin moment": "μB per formula unit", "spin moment of Mn": "μB", "spin moment of Ni": "μB"}, "notes": ["An atom's calculated moment is the spin within a sphere whose radius is about 0.4 of its shortest bond. That isn't what is measured: in an ionic crystal it leaves out part of the ion's spin, a tenth in one test. So no difference from a measured moment is worked out.", "A ground state's magnetic order is among collinear orders.", "A ground state's net spin moment is of the spins alone.", "A ground state's spin moment of Mn is of the spin within an atomic sphere.", "A ground state's spin moment of Ni is of the spin within an atomic sphere.", "A hybrid's magnetic order is among a few collinear orders from r²SCAN's search.", "The starting structure is a calculated one from the Open Quantum Materials Database, with 2 atoms in the primitive cell.", "Each ground state has the lowest of a few collinear magnetic orders, which needn't be the real crystal's.", "A method without structure_from relaxed the crystal itself. Its time sums all of its runs on this crystal, with any search of magnetic orders. A method with structure_from starts from that ground state, whose runs its time leaves out, and so does one with relaxed_again_from, which then relaxes the crystal by its own method. Runs on elements and free atoms, which many crystals share, are mostly left out too. Machines differ, so like runs' times can differ severalfold. K-points are counted before symmetry."], "calculated": {"the local density approximation": [{"method": "LDA", "program": "our DFT code", "qualified_as": {"net spin moment": "in its own antiferromagnetic order"}, "values": {"magnetic order": "antiferromagnetic", "net spin moment": 0.0, "spin moment of Mn": 2.45, "spin moment of Ni": 0.0}, "vCPU_hours": 0.6, "longest_run": "Our DFT code, LDA single point (8 atoms, 800 k-points, spin-polarised, light settings): 27 s on 16 vCPUs (Intel Xeon)"}], "GGAs": [{"method": "AM05", "program": "VASP 6.6.1", "qualified_as": {"magnetic order": "its energy against the other sort of order wasn't established", "net spin moment": "in its own antiferromagnetic order"}, "values": {"magnetic order": "antiferromagnetic", "net spin moment": 0.0, "spin moment of Mn": 2.79, "spin moment of Ni": 0.0}}, {"method": "BLYP", "program": "our DFT code", "qualified_as": {"net spin moment": "in its own antiferromagnetic order"}, "values": {"magnetic order": "antiferromagnetic", "net spin moment": 0.0, "spin moment of Mn": 3.14, "spin moment of Ni": 0.0}, "vCPU_hours": 0.73, "longest_run": "Our DFT code, BLYP relaxation (4 atoms, 4,312 k-points, spin-polarised, 5 steps): 46 s on 16 vCPUs (Intel Xeon)"}, {"method": "PBE", "program": "VASP 6.6.1", "qualified_as": {"magnetic order": "its energy against the other sort of order wasn't established", "net spin moment": "in its own antiferromagnetic order"}, "values": {"magnetic order": "antiferromagnetic", "net spin moment": 0.0, "spin moment of Mn": 3.08, "spin moment of Ni": 0.0}}, {"method": "PBE", "program": "our DFT code", "qualified_as": {"net spin moment": "in its own antiferromagnetic order"}, "values": {"magnetic order": "antiferromagnetic", "net spin moment": 0.0, "spin moment of Mn": 3.08, "spin moment of Ni": 0.0}, "vCPU_hours": 0.58, "longest_run": "Our DFT code, PBE relaxation (4 atoms, 792 k-points, spin-polarised, 11 steps): 31 s on 4 vCPUs (AMD EPYC)"}, {"method": "PBEsol", "program": "our DFT code", "qualified_as": {"net spin moment": "in its own antiferromagnetic order"}, "values": {"magnetic order": "antiferromagnetic", "net spin moment": 0.0, "spin moment of Mn": 2.83, "spin moment of Ni": 0.0}, "vCPU_hours": 0.47, "longest_run": "Our DFT code, PBEsol relaxation (2 atoms, 9,386 k-points, spin-polarised, 6 steps): 19 s on 4 vCPUs (AMD EPYC)"}, {"method": "PBEsol", "program": "VASP 6.6.1", "qualified_as": {"magnetic order": "its energy against the other sort of order wasn't established", "net spin moment": "in its own antiferromagnetic order"}, "values": {"magnetic order": "antiferromagnetic", "net spin moment": 0.0, "spin moment of Mn": 2.83, "spin moment of Ni": 0.0}}, {"method": "revPBE", "program": "our DFT code", "qualified_as": {"net spin moment": "in its own antiferromagnetic order"}, "values": {"magnetic order": "antiferromagnetic", "net spin moment": 0.0, "spin moment of Mn": 3.23, "spin moment of Ni": 0.0}, "vCPU_hours": 0.61, "longest_run": "Our DFT code, revPBE relaxation (2 atoms, 7,680 k-points, spin-polarised, 6 steps): 39 s on 4 vCPUs (AMD EPYC)"}, {"method": "RPBE", "program": "our DFT code", "qualified_as": {"net spin moment": "in its own antiferromagnetic order"}, "values": {"magnetic order": "antiferromagnetic", "net spin moment": 0.0, "spin moment of Mn": 3.28, "spin moment of Ni": 0.0}, "vCPU_hours": 0.59, "longest_run": "Our DFT code, RPBE relaxation (4 atoms, 792 k-points, spin-polarised, 10 steps): 28 s on 4 vCPUs (AMD EPYC)"}], "GGAs with dispersion forces": [{"method": "BEEF-vdW", "program": "VASP 6.6.1", "qualified_as": {"net spin moment": "in its own antiferromagnetic order"}, "values": {"magnetic order": "antiferromagnetic", "net spin moment": 0.0, "spin moment of Mn": 3.31, "spin moment of Ni": 0.0}}, {"method": "optB86b-vdW", "program": "VASP 6.6.1", "qualified_as": {"magnetic order": "its energy against the other sort of order wasn't established", "net spin moment": "in its own antiferromagnetic order"}, "values": {"magnetic order": "antiferromagnetic", "net spin moment": 0.0, "spin moment of Mn": 2.98, "spin moment of Ni": 0.0}}, {"method": "optB88-vdW", "program": "VASP 6.6.1", "qualified_as": {"magnetic order": "its energy against the other sort of order wasn't established", "net spin moment": "in its own antiferromagnetic order"}, "values": {"magnetic order": "antiferromagnetic", "net spin moment": 0.0, "spin moment of Mn": 3.03, "spin moment of Ni": 0.0}}, {"method": "PBE+D3", "program": "our DFT code", "qualified_as": {"net spin moment": "in its own antiferromagnetic order"}, "values": {"magnetic order": "antiferromagnetic", "net spin moment": 0.0, "spin moment of Mn": 2.96, "spin moment of Ni": 0.0}, "vCPU_hours": 0.6, "longest_run": "Our DFT code, PBE+D3 relaxation (2 atoms, 8,192 k-points, spin-polarised, 9 steps): 25 s on 4 vCPUs (AMD EPYC)"}, {"method": "rev-vdW-DF2", "program": "VASP 6.6.1", "qualified_as": {"magnetic order": "its energy against the other sort of order wasn't established", "net spin moment": "in its own antiferromagnetic order"}, "values": {"magnetic order": "antiferromagnetic", "net spin moment": 0.0, "spin moment of Mn": 2.96, "spin moment of Ni": 0.0}}, {"method": "revPBE+D3", "program": "our DFT code", "qualified_as": {"net spin moment": "in its own antiferromagnetic order"}, "values": {"magnetic order": "antiferromagnetic", "net spin moment": 0.0, "spin moment of Mn": 2.99, "spin moment of Ni": 0.0}, "vCPU_hours": 0.89, "longest_run": "Our DFT code, revPBE+D3 relaxation (4 atoms, 4,394 k-points, spin-polarised, 5 steps): 49 s on 16 vCPUs (Intel Xeon)"}, {"method": "rVV10", "program": "VASP 6.6.1", "qualified_as": {"magnetic order": "its energy against the other sort of order wasn't established", "net spin moment": "in its own antiferromagnetic order"}, "values": {"magnetic order": "antiferromagnetic", "net spin moment": 0.0, "spin moment of Mn": 2.94, "spin moment of Ni": 0.0}}, {"method": "vdW-DF-cx", "program": "VASP 6.6.1", "qualified_as": {"magnetic order": "its energy against the other sort of order wasn't established", "net spin moment": "in its own antiferromagnetic order"}, "values": {"magnetic order": "antiferromagnetic", "net spin moment": 0.0, "spin moment of Mn": 2.92, "spin moment of Ni": 0.0}}, {"method": "vdW-DF2", "program": "VASP 6.6.1", "qualified_as": {"net spin moment": "in its own antiferromagnetic order"}, "values": {"magnetic order": "antiferromagnetic", "net spin moment": 0.0, "spin moment of Mn": 3.17, "spin moment of Ni": 0.0}}, {"method": "vdW-DF3-opt2", "program": "VASP 6.6.1", "qualified_as": {"magnetic order": "its energy against the other sort of order wasn't established", "net spin moment": "in its own antiferromagnetic order"}, "values": {"magnetic order": "antiferromagnetic", "net spin moment": 0.0, "spin moment of Mn": 2.93, "spin moment of Ni": 0.0}}], "meta-GGAs": [{"method": "LAK", "program": "VASP 6.6.1", "values": {"magnetic order": "ferromagnetic", "net spin moment": 4.98, "spin moment of Mn": 3.9, "spin moment of Ni": 1.19}}, {"method": "MS2", "program": "VASP 6.6.1", "qualified_as": {"net spin moment": "in its own antiferromagnetic order"}, "notes": ["In our tests on magnetic metals, MS2's runs in VASP on one structure settled in states up to 0.17 eV per atom apart."], "values": {"magnetic order": "antiferromagnetic", "net spin moment": 0.0, "spin moment of Mn": 3.38, "spin moment of Ni": 0.0}}, {"method": "OFR2", "program": "VASP 6.6.1", "qualified_as": {"net spin moment": "in its own antiferromagnetic order"}, "values": {"magnetic order": "antiferromagnetic", "net spin moment": 0.0, "spin moment of Mn": 3.17, "spin moment of Ni": 0.0}}, {"method": "revTPSS", "program": "VASP 6.6.1", "qualified_as": {"net spin moment": "in its own antiferromagnetic order"}, "values": {"magnetic order": "antiferromagnetic", "net spin moment": 0.0, "spin moment of Mn": 3.08, "spin moment of Ni": 0.0}}, {"method": "r²SCAN", "program": "our DFT code", "notes": ["In our tests r²SCAN made most magnetic metals' net moments too large, a few by over half. A weak moment can be several times too large, and even a large one may not be real."], "values": {"magnetic order": "ferromagnetic", "net spin moment": 4.8, "spin moment of Mn": 3.78, "spin moment of Ni": 1.01}, "vCPU_hours": 1.1, "longest_run": "Our DFT code, r²SCAN relaxation (8 atoms, 507 k-points, spin-polarised, 11 steps): 71 s on 16 vCPUs (Intel Xeon)"}, {"method": "r²SCAN", "program": "VASP 6.6.1", "notes": ["In our tests r²SCAN made most magnetic metals' net moments too large, a few by over half. A weak moment can be several times too large, and even a large one may not be real."], "values": {"magnetic order": "ferromagnetic", "net spin moment": 4.8, "spin moment of Mn": 3.78, "spin moment of Ni": 1.01}}, {"method": "r²SCAN+D3", "program": "our DFT code", "notes": ["In our tests, without D3, r²SCAN made most magnetic metals' net moments too large, a few by over half. A weak moment can be several times too large, and even a large one may not be real."], "values": {"magnetic order": "ferromagnetic", "net spin moment": 4.79, "spin moment of Mn": 3.76, "spin moment of Ni": 1.01}, "vCPU_hours": 1.1, "longest_run": "Our DFT code, r²SCAN+D3 relaxation (4 atoms, 4,212 k-points, spin-polarised, 5 steps): 54 s on 16 vCPUs (Intel Xeon)"}, {"method": "r²SCAN+D4", "program": "our DFT code", "notes": ["In our tests, without D4, r²SCAN made most magnetic metals' net moments too large, a few by over half. A weak moment can be several times too large, and even a large one may not be real."], "values": {"magnetic order": "ferromagnetic", "net spin moment": 4.79, "spin moment of Mn": 3.77, "spin moment of Ni": 1.01}, "vCPU_hours": 0.98, "longest_run": "Our DFT code, r²SCAN+D4 relaxation (4 atoms, 4,500 k-points, spin-polarised, 6 steps): 24 s on 16 vCPUs (Intel Xeon)"}, {"method": "r²SCAN+rVV10", "program": "our DFT code", "notes": ["In our tests, without rVV10, r²SCAN made most magnetic metals' net moments too large, a few by over half. A weak moment can be several times too large, and even a large one may not be real."], "values": {"magnetic order": "ferromagnetic", "net spin moment": 4.79, "spin moment of Mn": 3.76, "spin moment of Ni": 1.02}, "vCPU_hours": 0.95, "longest_run": "Our DFT code, r²SCAN+rVV10 relaxation (2 atoms, 3,564 k-points, spin-polarised, 11 steps): 24 s on 4 vCPUs (AMD EPYC)"}], "hybrid functionals": [{"method": "B3LYP", "program": "our DFT code", "notes": ["In a magnetic alloy or element, B3LYP has several states of the d orbitals, and one of lower symmetry may lie below this one. In our tests in HSE06 one did in four of eight such metals, by 0.04 to 0.21 eV per atom. Opposed spins can themselves lower the symmetry and reach such a state, so the difference between the two orders may be off by as much."], "values": {"magnetic order": "ferromagnetic", "net spin moment": 5.0, "spin moment of Mn": 3.99, "spin moment of Ni": 1.06}, "vCPU_hours": 45, "longest_run": "Our DFT code, B3LYP relaxation (4 atoms, 1,000 k-points, spin-polarised, 10 steps): 56 min on 16 vCPUs (Intel Xeon)"}, {"method": "HSE06", "program": "our DFT code", "notes": ["In a magnetic alloy or element, HSE06 has several states of the d orbitals, and one of lower symmetry may lie below this one. In our tests in HSE06 one did in four of eight such metals, by 0.04 to 0.21 eV per atom. Opposed spins can themselves lower the symmetry and reach such a state, so the difference between the two orders may be off by as much."], "values": {"magnetic order": "ferromagnetic", "net spin moment": 5.0, "spin moment of Mn": 4.0, "spin moment of Ni": 1.1}, "vCPU_hours": 32, "longest_run": "Our DFT code, HSE06 relaxation (4 atoms, 1,000 k-points, spin-polarised, 10 steps): 40 min on 16 vCPUs (AMD EPYC)"}, {"method": "HSE06+D3", "program": "our DFT code", "notes": ["In a magnetic alloy or element, HSE06+D3 has several states of the d orbitals, and one of lower symmetry may lie below this one. In our tests in HSE06 one did in four of eight such metals, by 0.04 to 0.21 eV per atom. Opposed spins can themselves lower the symmetry and reach such a state, so the difference between the two orders may be off by as much."], "caution": "Some of these results are doubtful; see the notes after them.", "values": {"magnetic order": "ferromagnetic", "net spin moment": 5.0, "spin moment of Mn": 3.96, "spin moment of Ni": 1.12}, "vCPU_hours": 26, "longest_run": "Our DFT code, HSE06+D3 relaxation (4 atoms, 10×10×10 k-mesh, spin-polarised, 4 steps): 20 min on 16 vCPUs (AMD EPYC)", "notes_on_the_results": {"notes": ["D3's coefficients change steeply with this crystal's size, which may have given it a false cell, energy, modulus or magnetic order."]}}, {"method": "HSEsol", "program": "our DFT code", "notes": ["In a magnetic alloy or element, HSEsol has several states of the d orbitals, and one of lower symmetry may lie below this one. In our tests in HSE06 one did in four of eight such metals, by 0.04 to 0.21 eV per atom. Opposed spins can themselves lower the symmetry and reach such a state, so the difference between the two orders may be off by as much."], "values": {"magnetic order": "ferromagnetic", "net spin moment": 5.0, "spin moment of Mn": 3.95, "spin moment of Ni": 1.1}, "vCPU_hours": 33, "longest_run": "Our DFT code, HSEsol relaxation (4 atoms, 1,000 k-points, spin-polarised, 10 steps): 46 min on 16 vCPUs (AMD EPYC)"}, {"method": "PBE0", "program": "our DFT code", "notes": ["In a magnetic alloy or element, PBE0 has several states of the d orbitals, and one of lower symmetry may lie below this one. In our tests in HSE06 one did in four of eight such metals, by 0.04 to 0.21 eV per atom. Opposed spins can themselves lower the symmetry and reach such a state, so the difference between the two orders may be off by as much."], "values": {"magnetic order": "ferromagnetic", "net spin moment": 5.0, "spin moment of Mn": 3.99, "spin moment of Ni": 1.11}, "vCPU_hours": 48, "longest_run": "Our DFT code, PBE0 relaxation (4 atoms, 1,000 k-points, spin-polarised, 10 steps): 57 min on 16 vCPUs (Intel Xeon)"}, {"method": "r²SCAN0", "program": "our DFT code", "notes": ["In a magnetic alloy or element, r²SCAN0 has several states of the d orbitals, and one of lower symmetry may lie below this one. In our tests in HSE06 one did in four of eight such metals, by 0.04 to 0.21 eV per atom. Opposed spins can themselves lower the symmetry and reach such a state, so the difference between the two orders may be off by as much."], "values": {"magnetic order": "ferromagnetic", "net spin moment": 5.0, "spin moment of Mn": 4.03, "spin moment of Ni": 1.17}, "vCPU_hours": 52, "longest_run": "Our DFT code, r²SCAN0 relaxation (4 atoms, 1,000 k-points, spin-polarised, 10 steps): 56 min on 16 vCPUs (Intel Xeon)"}, {"method": "r²SCANh", "program": "our DFT code", "notes": ["In a magnetic alloy or element, r²SCANh has several states of the d orbitals, and one of lower symmetry may lie below this one. In our tests in HSE06 one did in four of eight such metals, by 0.04 to 0.21 eV per atom. Opposed spins can themselves lower the symmetry and reach such a state, so the difference between the two orders may be off by as much."], "values": {"magnetic order": "ferromagnetic", "net spin moment": 5.0, "spin moment of Mn": 3.93, "spin moment of Ni": 1.13}, "vCPU_hours": 26, "longest_run": "Our DFT code, r²SCANh relaxation (4 atoms, 1,000 k-points, spin-polarised, 7 steps): 32 min on 16 vCPUs (AMD EPYC)"}]}, "without_a_value": [{"methods": ["r²SCAN in ABINIT"], "why": "It gave no result. The electrons settled in another state when the bands were calculated."}, {"methods": ["PBE+U in our DFT code"], "why": "Our set-up doesn't run it: PBE+U's Hubbard U and elements' energies were fitted to oxides, and don't hold in an alloy."}, {"methods": ["SCAN in VASP"], "why": "Our set-up doesn't run it."}, {"methods": ["r²SCAN-L in VASP"], "why": "Our set-up doesn't run it."}], "notes_on_the_results": {"notes_on_several_methods": [{"methods": ["LAK", "r²SCAN", "r²SCAN+D3", "r²SCAN+D4", "r²SCAN+rVV10", "B3LYP", "HSE06", "HSE06+D3", "HSEsol", "PBE0", "r²SCAN0", "r²SCANh"], "note": "Its relaxed structure has space group Pm-3m."}]}}